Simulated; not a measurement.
{"formula": "AgPa2NbO8", "space_group": "I-4", "property": "band gap", "method": {"name": "HSE06, without phonons or spin–orbit coupling, but for the values that name the coupling", "program": "our DFT code", "known_error": "In our three tests on gaps that end in an empty f level, HSE06 without spin–orbit coupling lay 0 to 1.1 eV above the measured optical gap."}, "notes": ["HSE06's band edges were sought on its k-mesh, at points where the ground state's bands lie at or near their edges, and where its own levels pointed to a narrower gap. So a place that symmetry doesn't fix is usually taken from those bands, and is only rough.", "The change that spin–orbit coupling makes to the gap is from HSE06 made self-consistent with it.", "Coordinates of k are in the reciprocal axes of the conventional cell.", "The remaining notes are on the crystal's structure and ground state.", "Few compounds of Pa have been made, so a missing competing phase is likelier than usual."], "structure": {"cell": {"a": 5.385, "c": 10.89}, "sites": [["Ag", "2a", 0, 0, 0], ["Pa", "2b", 0, 0, 0.5], ["Pa", "2c", 0, 0.5, 0.25], ["Nb", "2d", 0, 0.5, 0.75], ["O", "8g", 0.1837, 0.2835, 0.3924], ["O", "8g", 0.1906, 0.2774, 0.6562]], "relaxed_in": "r²SCAN", "starting_structure": "a calculated one from the Alexandria database"}, "values": {"band_gap_eV": 3.44, "gap_type": "indirect", "valence_top_at": "zone-boundary point k = (0, 0, 1)", "conduction_bottom_at": "near k = (0.44, 0.04, 0.03)", "least_direct_gap_eV": 3.53, "least_direct_gap_at": "zone-boundary point k = (0, 0, 1)", "band_gap_with_spin_orbit_eV": 3.29, "least_direct_gap_with_spin_orbit_eV": 3.38}, "ground_state": {"method": "r²SCAN", "program": "our DFT code", "energy_above_hull_meV_per_atom": 37, "band_gap_eV": 2.12, "band_gap_with_spin_orbit_eV": 1.93, "magnetic_order": "none"}, "repeats": [{"of": "relaxation and ground state", "report": ["VASP relaxed AgPa₂NbO₈ again in r²SCAN, from our DFT code's structure but with its own starting spins, with VASP's own PAW files and energies of the elements. Our DFT code's values are in brackets.", "It has space group I-4, with a = 5.386 Å (5.385 Å), c = 10.892 Å (10.890 Å), and no atom shifted by more than 0.004 Å within the cell.", "Formation energy: −3.092 eV per atom (−3.080).", "Volume: 13.16 Å³ per atom (13.16).", "Gap in HSE06: 3.50 eV (3.44).", "Gap in r²SCAN: 2.12 eV (2.12).", "For the gap, VASP ran HSE06 on a coarse k-mesh. Its gap is corrected by the change in our DFT code's from that mesh to the ground state's, which is under 0.01 eV."], "run_times": {"this_calculation": ["The learned potential PET-OMat, finite-difference Hessian to precondition DFT's relaxation (12 atoms): 10 s on 4 vCPUs (AMD EPYC).", "Our DFT code, HSE06 single point with band energies (12 atoms, 16 k-points, bands at 2 k-points): 16 s on 16 vCPUs (Intel Xeon)."]}}], "run_times": {"this_property": ["Our DFT code, HSE06 single point with band energies, 2 runs (12 atoms): 19 s (3×3×3 k-mesh, bands at 4 k-points) and 50 s (75 k-points, bands at 6 k-points) on 16 vCPUs (AMD EPYC).", "Our DFT code, HSE06+SOC single point with band energies (12 atoms, 3×3×3 k-mesh, bands at 4 k-points): 4.5 min on 16 vCPUs (Intel Xeon).", "Together these used 90 vCPU-minutes."]}}